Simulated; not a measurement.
{"formula": "YNbC2", "space_group": "Pnma", "property": "relaxed structure and formation energy", "method": {"name": "r²SCAN", "program": "dft", "known_error": "On alloys and other crystals with few anions or none in our tests, it missed measured formation enthalpies by 0.05 eV per atom and volumes by 1.5% on average. Its competing phases and elements may have used any of our builds. Put on one zero, their energies agreed within 0.13 meV per atom in nine of ten, but about one magnetic run in fifty ended in another state."}, "notes": ["A learned potential took the relaxation's first steps, and DFT finished it. No distortion of lower symmetry was looked for, except any that an order of spins or orbitals brings, so the crystal may be unstable against one.", "The hull is built from a list of measured and predicted phases of these elements, in the same method. Most of those were relaxed by a learned potential and then loosely by DFT, which in a few left the potential's cell as it was.", "In our tests the cohesive energies of 22 transition metals missed by 0.4 eV per atom on average, and a compound carries its elements' errors in proportion.", "The states at the Fermi level are averaged over about 0.1 eV.", "A label such as C1 counts that element's sites, in the structure's order.", "The formation energy is relative to hcp Y (ferromagnetic in r²SCAN, unlike the real metal; the moments lower that metal by about 40 meV per Y atom), bcc Nb and graphite.", "Our list of phases has no other structure of this formula, so none was compared."], "values": {"formation_energy_eV_per_atom": -0.53, "energy_above_hull_meV_per_atom": 46, "cohesive_energy_eV_per_atom": 6.98, "band_gap_eV": 0.0, "states_at_fermi_level_per_eV_per_atom": 0.26, "unenhanced_sommerfeld_coefficient_mJ_per_K2_per_mol_of_atoms": 0.62, "density_g_per_cm3": 6.12, "volume_Å3_per_atom": 13.96, "magnetic_order": "none", "dimensions_of_bonding": 3, "is_polar": false, "nearest_neighbours_Å": {"Nb–C": 2.14, "Y–C": 2.5}, "neighbours": {"Y": "7 C at 2.50 to 2.71 Å, 7 Nb at 3.29 to 3.44 Å and 6 Y (2 at 3.50, 2 at 3.70 and 2 at 3.77 Å)", "Nb": "5 C (4 at 2.14 and 1 at 2.29 Å), 4 Nb (2 at 3.15 and 2 at 3.50 Å) and 7 Y at 3.29 to 3.44 Å [NbC₅ trigonal bipyramid]", "C1": "2 Nb at 2.14 Å (178° apart) and 4 Y (2 at 2.51 and 2 at 2.64 Å)", "C2": "3 Nb (2 at 2.14 and 1 at 2.29 Å) and 3 Y (1 at 2.50 and 2 at 2.71 Å)"}, "lowest_mixture_of_other_formulas": [{"formula": "Y3C4", "space_group": "P4/mnc", "share_of_atoms": 0.454, "formation_energy_eV_per_atom": -0.475, "structure_is_from": "the Materials Project"}, {"formula": "Nb6C5", "space_group": "P3_112", "share_of_atoms": 0.407, "formation_energy_eV_per_atom": -0.702, "structure_is_by_analogy": true}, {"formula": "Y2NbC2", "space_group": "C2/c", "share_of_atoms": 0.139, "formation_energy_eV_per_atom": -0.541, "structure_is_by_analogy": true}], "energy_above_that_mixture_meV_per_atom": 46}, "structure": {"cell": {"a": 5.75, "b": 3.503, "c": 11.085}, "sites": [["Y", "4c", 0.086, 0.25, 0.14], ["Nb", "4c", 0.4037, 0.25, 0.893], ["C", "4c", 0.1479, 0.25, 0.7524], ["C", "4c", 0.2216, 0.25, 0.4823]], "relaxed_in": "r²SCAN", "before_relaxation": {"source": "a calculated one from the Alexandria database", "space_group": "Pnma", "cell": {"a": 5.757, "b": 3.512, "c": 11.138}, "sites": [["Y", "4c", 0.0852, 0.25, 0.1398], ["Nb", "4c", 0.4056, 0.25, 0.8939], ["C", "4c", 0.1488, 0.25, 0.7521], ["C", "4c", 0.2245, 0.25, 0.4841]]}}, "notes_on_the_results": {"notes": ["Through its 7 C, Y shares faces with 2 Y, edges with 4 Y and 7 Nb, and corners with 4 Y and 3 Nb. Through its 5 C, Nb shares edges with 7 Y and 2 Nb, and corners with 3 Y and 4 Nb (Nb–C–Nb 110 to 178°).", "No lower state came from starting with parallel spins.", "Its electrons could fill whole bands, but these overlap the next by at least 0.83 eV."]}, "run_times": {"relaxation_and_ground_state": ["The learned potential PET-MAD, first guess at the structure, which DFT may not use (16 atoms): 11 s on 4 vCPUs (AMD EPYC).", "r²SCAN single point, 2 runs (16 atoms): 17 s (162 k-points, light settings) and 20 s (48 k-points, spin-polarised) on 4 vCPUs (Intel Xeon).", "r²SCAN single point, 3 runs (16 atoms): from 5 s (162 k-points, spin-polarised, light settings) to 20 s (420 k-points) on 16 vCPUs, summing to 42 s.", "r²SCAN relaxation (16 atoms, 180 k-points, 7 steps): 19 s on 16 vCPUs (Intel Xeon).", "r²SCAN single point with band energies (16 atoms, 216 k-points, bands at 200 k-points): 12 s on 16 vCPUs (AMD EPYC).", "Together these used 23 vCPU-minutes."]}}